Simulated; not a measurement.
{"property": "core-level binding energies and their shifts (XPS)", "surface": "bare AlN(10-10)", "species": "BF3 (boron trifluoride), adsorbed whole. Its B is bonded to 1 N of the surface; 2 of its F are each bonded to 1 Al of the surface. Within the slab 1 Al–N bond opened.", "structure_from": "r²SCAN+rVV10 in our DFT code relaxed it, after a search with a learned potential. It's a structure in which the adsorbate stays whole, but probably not the lowest.", "series": ["Core levels after adsorption of the compounds MF3 on bare AlN(10-10), changing the central atom M", "Core levels after adsorption of BF3 on the bare nonpolar faces of hexagonal semiconductors, changing the compound"], "slab": "The slab was cut from the bulk crystal, with 4 bilayers and a bare, relaxed back. The lowest 2 are held. Here its cell has 48 Al, 48 N, B and 3 F in all, on 0.93 nm², which makes 1.08 of the added species per nm².", "definition": "A binding energy is the energy that takes one electron out of that atom's core shell, with the other electrons relaxed and the nuclei held, as in the main line of an X-ray photoelectron spectrum (XPS). It counts from the clean face's vacuum level, with the substrate's own lines held where they are on the clean face, as spectra are aligned in practice. A measured spectrum counts from the sample's Fermi level, and so lies several eV lower, so it's the distances between the lines here, the substrate's included, that compare with one. A shift is this line less the other, so that a positive one is a higher binding energy. Its initial-state part is the change in the depth of the shell's Kohn–Sham level without a hole, and its final-state part is the rest, which is negative where the hole is better screened. Satellites, multiplets and vibrations are left out.", "method": "Plane-wave PAW DFT in VASP 6.6.1, in r²SCAN, HSE06 and PBEsol, all on that one structure, with a cutoff of 450 eV, real-space projectors, Gaussian smearing of 0.05 eV, the Γ point, and the Coulomb kernel cut off across the vacuum. The PAW files are Al_GW, N_GW, B and F. Each energy is the difference of two self-consistent total energies, with and without the hole (ΔSCF). The hole is spherical and has no spin, and the rest of the core is frozen. The runs have no spin. The electron leaves the slab. Our own classical correction turns the thin slab, with a hole in every cell, into a thick solid with one hole. It treats the hole as a charge in a layered dielectric (after Komsa and Pasquarello, Phys. Rev. Lett. 110, 095505, 2013), whose permittivity is the slab's own answer to a field in r²SCAN. With a hole the bands' fillings are held, with few or no empty bands, so VASP's warnings of too few bands and of their order are expected. The energy is minimised until a step gains under 3 meV, or for at most 16 steps (twice, if those still gain over 30), in PBEsol from the ground state's orbitals, and then in each other functional from the last one's. That aims at the state which grows out of the ground state, though where the hole pulls an empty level down, electrons can drift into it. Charges are Bader's, from critic2, and count the hole's own. They're only a rough guide to a shift, since a hole makes its atom's basin swell, and the border between two atoms of one element moves easily. So a species' gain of Bader electrons overstates what the hole draws from the slab, most of all where its atom is bonded to the surface. A bond here is a distance within about 0.4 Å of the sum of two covalent radii.", "scale": "The calculation gives only differences, so each functional is made to match one measured line of each element, which no shift depends on: B 1s at 199.98 eV in BCl3 gas (as given by Beach, 1985); F 1s at 694.31 eV in HF gas (as given by Beach, 1985); N 1s at 405.52 eV in NH3 gas (as given by Jana and Herbert, 2023); Al 2p3/2 at 72.7 eV from the Fermi level in aluminium (as given by Preobrajenski et al., 2021), with HSE06 made to match r²SCAN on AlCl3 gas instead. ", "known_errors": "Our lab check was on OH, water and small molecules on oxides, half of them on TiO₂. r²SCAN missed 14 measured shifts between two lines of one element in one sample by 0.30 eV on average, or 11% of their mean size (HSE06 by 0.31 eV and PBEsol by 0.29 eV), and by 1.1 at most, and had the right sign in 14 of the 14 of 0.2 eV or more. It missed 4 distances between lines of unlike elements by 0.34 eV on average, or 0.16% (HSE06 by 0.26 eV and PBEsol by 0.53 eV), and by 0.5 at most. That met our own marks. It had no case like this one, with such a species on this sort of substrate, so these values' errors may be larger. The scale of Al is set in a metallic crystal, and carries over to other materials less well. On such scales r²SCAN's binding energies of gases were off from measurements by -0.1 to +0.1 eV for Sn, -1.2 to -0.3 eV for Ti, -1.1 to -0.3 eV for Cr, +0.3 to +0.4 eV for Fe and +0.2 to +0.9 eV for Co (at most 0.3%), and no other element was tested. A distance between such a line and another element's has that error too, and shifts between like compounds should be surer. On the molecules by which we chose the PAW files, r²SCAN's shifts differed on average from those of all-electron PySCF, whose whole core relaxes, by 0.10 eV for B (3%; 5 molecules; 0.12 eV in the final-state part alone), 0.03 eV for F (3%; 8 molecules; 0.01 eV in the final-state part alone), 0.04 eV for N (1%; 8 molecules; 0.02 eV in the final-state part alone) and 0.15 eV for Al (6%; 6 molecules; 0.09 eV in the final-state part alone). In tests on a few insulators and semiconductors, a line moved by 0.03 eV on average and 0.16 at most with the holes twice as far apart, at the same coverage (21 holes, in PBEsol); by 0.03 eV on average and 0.10 at most with a thicker slab (9 holes, in PBEsol); by 0.01 eV on average and 0.08 at most with a finer k-mesh (15 holes, in PBEsol); by 0.03 eV on average and 0.13 at most with a cutoff of 600 eV and exact projectors (9 holes, in r²SCAN). Between our thin slabs of one compound, the distance of the substrate's own lines from each other varies by up to about 0.4 eV (0.7 in SrTiO₃). No shift of a surface species from a free molecule was checked against measurements, and such a one also has the error of the face's vacuum level. The lines are for this coverage, and include the field of the species in the other cells. In three PBEsol tests outside metals, a quarter of the coverage moved a line by 0.14 to 0.37 eV, or 14 to 27% of the species' change to the vacuum level. A line also depends on its structure: bonds 0.02 Å shorter moved one molecule's Hf 4f by 0.22 eV.", "substrate": {"about": "Its own lines are of a hole on one atom near the clean slab's middle, which is only 4 Å under its outermost atoms, moved by their initial-state shifts to the mean of that element's atoms there.", "binding_energy_eV": {"Al 2p3/2": {"r²SCAN": 77.53, "HSE06": 77.4, "PBEsol": 77.48}, "N 1s": {"r²SCAN": 401.11, "HSE06": 401.12, "PBEsol": 401.35}}, "electronic_permittivity_in_the_slab's_middle_in_r²SCAN": 4.4, "change_of_the_vacuum_level_from_the_clean_face's_in_r²SCAN_eV": 0.74}, "lines": [{"line": "B 1s", "atom": "B1", "which_is": "B in BF3, bonded to 3 F, and to N of the surface", "atoms_like_it_with_itself": 1, "bond_lengths_ang": {"F": [1.33, 1.51, 1.51], "surface N": [1.56]}, "height_over_the_clean_face's_outermost_heavy_atom_ang": 1.4, "binding_energy_eV": {"r²SCAN": 199.18, "HSE06": 199.06, "PBEsol": 199.14}, "shifts": [{"from": "free BF3's B bonded to 3 F", "eV": {"r²SCAN": -3.74, "HSE06": -3.79, "PBEsol": -3.6}, "initial-state_part_in_r²SCAN_eV": -0.78, "final-state_part_in_r²SCAN_eV": -2.96}], "in_r²SCAN": {"bader_charge_without_and_with_the_hole_e": [2.39, 1.88], "species'_gain_of_bader_electrons_with_the_hole": 0.83, "correction_for_the_hole's_images_already_included_eV": 3.5}}, {"line": "F 1s", "atom": "F2", "which_is": "F in BF3, bonded to B, and to Al of the surface", "atoms_like_it_with_itself": 2, "bond_lengths_ang": {"B": [1.51], "surface Al": [1.86]}, "height_over_the_clean_face's_outermost_heavy_atom_ang": 1.9, "binding_energy_eV": {"r²SCAN": 692.01, "HSE06": 691.89, "PBEsol": 692.0}, "shifts": [{"from": "free BF3's F bonded to B", "eV": {"r²SCAN": -2.79, "HSE06": -2.92, "PBEsol": -2.78}, "initial-state_part_in_r²SCAN_eV": -0.43, "final-state_part_in_r²SCAN_eV": -2.36}], "in_r²SCAN": {"bader_charge_without_and_with_the_hole_e": [-0.87, -0.06], "species'_gain_of_bader_electrons_with_the_hole": 0.18, "correction_for_the_hole's_images_already_included_eV": 3.57}}, {"line": "F 1s", "atom": "F3", "which_is": "F in BF3, bonded to B", "atoms_like_it_with_itself": 1, "bond_lengths_ang": {"B": [1.33]}, "height_over_the_clean_face's_outermost_heavy_atom_ang": 2.1, "binding_energy_eV": {"r²SCAN": 691.05, "HSE06": 690.94, "PBEsol": 691.09}, "shifts": [{"from": "free BF3's F bonded to B", "eV": {"r²SCAN": -3.76, "HSE06": -3.87, "PBEsol": -3.69}, "initial-state_part_in_r²SCAN_eV": -1.84, "final-state_part_in_r²SCAN_eV": -1.92}], "in_r²SCAN": {"bader_charge_without_and_with_the_hole_e": [-0.84, -0.02], "species'_gain_of_bader_electrons_with_the_hole": 0.18, "correction_for_the_hole's_images_already_included_eV": 3.65}}, {"line": "N 1s", "atom": "N4", "which_is": "surface N bonded to 3 Al, and to B of the species", "atoms_like_it_with_itself": 1, "bond_lengths_ang": {"Al": [1.9, 1.9, 1.92], "species B": [1.56]}, "height_over_the_clean_face's_outermost_heavy_atom_ang": -0.1, "binding_energy_eV": {"r²SCAN": 401.92, "HSE06": 401.97, "PBEsol": 402.13}, "shifts": [{"from": "the substrate's own line", "eV": {"r²SCAN": 0.81, "HSE06": 0.85, "PBEsol": 0.77}, "initial-state_part_in_r²SCAN_eV": 0.42, "final-state_part_in_r²SCAN_eV": 0.39}], "in_r²SCAN": {"bader_charge_without_and_with_the_hole_e": [-2.37, -1.76], "correction_for_the_hole's_images_already_included_eV": 3.27}}, {"line": "Al 2p3/2", "atom": "Al5", "which_is": "surface Al bonded to 3 N, and to F of the species", "atoms_like_it_with_itself": 2, "bond_lengths_ang": {"N": [1.76, 1.87, 1.9], "species F": [1.86]}, "height_over_the_clean_face's_outermost_heavy_atom_ang": 0.1, "binding_energy_eV": {"r²SCAN": 78.25, "HSE06": 78.16, "PBEsol": 78.18}, "shifts": [{"from": "the substrate's own line", "eV": {"r²SCAN": 0.72, "HSE06": 0.76, "PBEsol": 0.7}, "initial-state_part_in_r²SCAN_eV": 0.37, "final-state_part_in_r²SCAN_eV": 0.35}], "in_r²SCAN": {"bader_charge_without_and_with_the_hole_e": [2.41, 2.72], "correction_for_the_hole's_images_already_included_eV": 3.26}}, {"line": "Al 2p3/2", "atom": "Al6", "which_is": "surface Al bonded to 3 N", "atoms_like_it_with_itself": 1, "bond_lengths_ang": {"N": [1.82, 1.82, 1.82]}, "height_over_the_clean_face's_outermost_heavy_atom_ang": -2.8, "binding_energy_eV": {"r²SCAN": 78.6, "HSE06": 78.55, "PBEsol": 78.49}, "shifts": [{"from": "the substrate's own line", "eV": {"r²SCAN": 1.06, "HSE06": 1.15, "PBEsol": 1.0}, "initial-state_part_in_r²SCAN_eV": 1.06, "final-state_part_in_r²SCAN_eV": 0.0}], "in_r²SCAN": {"bader_charge_without_and_with_the_hole_e": [2.35, 2.5], "correction_for_the_hole's_images_already_included_eV": 3.05}}], "agreement_of_the_functionals": {"shifts_whose_sign_they_agree_on": 6, "shifts_whose_sign_they_disagree_on": 0, "their_mean_span": "0.13 eV, or 6% of the shifts' mean size"}, "clean_face's_top_atoms'_binding_energies_in_r²SCAN_eV": ["N bonded to 3 Al, 0.0 Å deep: 400.17", "Al bonded to 3 N, 0.2 Å deep: 78.31", "Al bonded to 4 N, 0.8 Å deep: 77.14", "N bonded to 4 Al, 0.8 Å deep: 401.69"], "structure": {"about": "In Å, with z along the outward normal. The atoms with lines are numbered, and the rest of the species and the slab's nearest atoms follow.", "cell_ang": [[10.556, 0.0, 0.0], [-4.685, 8.773, 0.0], [0.0, 0.0, 21.0]], "atoms": ["B1 0.00 0.00 0.00", "F2 0.72 1.25 0.44", "F3 0.54 -1.01 0.66", "N4 -0.10 0.20 -1.54", "Al5 -1.99 0.28 -1.33", "Al6 -0.52 0.98 -4.27", "F -1.44 0.10 0.44", "N -2.76 1.86 -1.50", "N -1.57 -0.35 -4.95", "N 1.16 1.11 -4.95", "N -1.37 2.58 -4.11", "Al 0.87 1.81 -1.33", "N -2.89 -1.09 -2.21", "Al 0.76 -1.42 -2.10", "N 2.44 -1.21 -1.46", "N -0.35 -2.70 -1.46", "Al -4.39 1.58 -2.24", "Al -1.63 3.06 -2.24", "N -0.01 3.33 -1.50", "Al -1.85 0.17 -6.77", "Al 0.89 1.64 -6.77", "Al -3.05 2.37 -4.95", "Al -0.27 3.85 -4.95", "Al -4.63 -1.21 -1.62", "Al -0.67 -2.03 -4.92", "Al 2.07 -0.57 -4.93", "Al 2.24 2.37 -4.06", "Al -3.21 -0.55 -4.06", "N 0.95 -1.77 -4.04", "N 2.51 1.79 -2.21", "Al -2.01 -2.80 -2.17"]}, "run_times": ["the ground state of a slab in VASP, in PBEsol and then r²SCAN and then HSE06, with its answer to a field (100 atoms): 520 s on 16 vCPUs (Intel Xeon).", "a core hole of a slab in VASP, in PBEsol and then r²SCAN and then HSE06, 6 runs (100 atoms): 279 to 591 s each on 16 vCPUs (AMD EPYC, Intel Xeon)."]}